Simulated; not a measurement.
{"formula": "Nd(NO3)(SO4)·3H2O", "space_group": "P2_1/m", "property": "relaxed structure and formation energy", "method": {"name": "r²SCAN+rVV10", "program": "our DFT code", "known_error": "On molecular and organic crystals with hydrogen in our tests, none with a Hubbard U, it put 14 formation energies 0.1 eV per atom below their measured enthalpies, and made volumes 5% too small, on average. Its competing phases and elements may have used any of our builds. Put on one zero, their energies agreed within 0.13 meV per atom in nine of ten, but about one magnetic run in fifty ended in another state."}, "notes": ["A learned potential took the relaxation's first steps, and DFT finished it. No distortion of lower symmetry was looked for, except any that an order of spins or orbitals brings, so the crystal may be unstable against one.", "The hull is built from a list of measured and predicted phases of these elements, in the same method. Most of those were relaxed by a learned potential and then loosely by DFT, which in a few left the potential's cell as it was.", "The formation energy leaves out zero-point energy, which matters with so much hydrogen.", "A label such as H1 counts that element's sites, in the structure's order.", "Our list of phases has no other structure of this formula, so none was compared.", "Nd is calculated as trivalent, with its 4f electrons held in the core, so their moment and levels are left out. Its PAW file is pslibrary's, regenerated with an added f projector that was set by agreement with VASP.", "Holding 4f in the core leaves false steps in formation energy from one lanthanide to the next. In our tests against measurement, and relative to La₂O₃, the sesquioxides in plain r²SCAN are bound too weakly by 0.4 eV for each Pr, 0.25 for Nd and 0.1 for Sm, and too strongly by up to 0.1 for Tb to Er and 0.2 for Tm. Gd's and Lu's, with 4f in the valence, are 0.15 and 0.2 too weak on that scale. The steps are smaller in alloys. The energy above the hull mostly cancels these steps. A frozen 4f shell overstates the lanthanides' contraction. In our r²SCAN tests against measured cells, insulators' volumes were typically 2% too large with Pr or Nd and 1 to 2% too small with Dy to Tm, against 0.5% too large with Y, La or Lu.", "The gap in r²SCAN+rVV10 is usually too narrow, but the 4f levels that are left out, above all Pr's and Tb's, can really lie inside a wide gap, and make the real one narrower still."], "structure": {"cell": {"a": 6.087, "b": 6.979, "c": 8.878, "beta": 93.68}, "sites": [["N", "2e", 0.1768, 0.25, 0.0234], ["H", "4f", 0.0264, 0.0516, 0.2737], ["H", "4f", 0.1027, 0.5844, 0.4058], ["H", "4f", 0.2755, 0.6366, 0.0561], ["Nd", "2e", 0.3487, 0.25, 0.7121], ["S", "2e", 0.4991, 0.25, 0.3807], ["O", "2e", 0.0778, 0.25, 0.1399], ["O", "2e", 0.2764, 0.25, 0.4403], ["O", "2e", 0.6555, 0.25, 0.5176], ["O", "2e", 0.6819, 0.25, 0.8851], ["O", "4f", 0.0232, 0.0491, 0.6612], ["O", "4f", 0.228, 0.0959, 0.9599], ["O", "4f", 0.4732, 0.5787, 0.7129]], "relaxed_in": "r²SCAN+rVV10", "before_relaxation": {"source": "a calculated one from the Materials Project", "space_group": "P2_1/m", "cell": {"a": 6.155, "b": 6.971, "c": 8.924, "beta": 93.7}, "sites": [["N", "2e", 0.1767, 0.25, 0.0247], ["H", "4f", 0.028, 0.0528, 0.2736], ["H", "4f", 0.1082, 0.5878, 0.4021], ["H", "4f", 0.2829, 0.6358, 0.0574], ["Nd", "2e", 0.3421, 0.25, 0.7116], ["S", "2e", 0.5053, 0.25, 0.3841], ["O", "2e", 0.0816, 0.25, 0.1429], ["O", "2e", 0.284, 0.25, 0.4404], ["O", "2e", 0.6564, 0.25, 0.5216], ["O", "2e", 0.669, 0.25, 0.8865], ["O", "4f", 0.0183, 0.0505, 0.6626], ["O", "4f", 0.2256, 0.0948, 0.9605], ["O", "4f", 0.4647, 0.579, 0.708]]}}, "values": {"formation_energy_eV_per_atom": -1.479, "energy_above_hull_meV_per_atom": 0, "band_gap_eV": 3.91, "gap_is_direct": false, "least_direct_gap_eV": 3.93, "density_g_per_cm3": 3.14, "volume_Å3_per_atom": 9.91, "magnetic_order_without_4f_moments": "none", "dimensions_of_bonding": 1, "is_polar": false, "nearest_neighbours_Å": {"H–O": 0.97, "N–O": 1.23, "S–O": 1.47, "Nd–O": 2.42}, "neighbours": {"N": "3 O (1 at 1.23 and 2 at 1.26 Å)", "H1, H2 and H3": "1 O at 0.97 Å, facing 1 O at 1.85 to 1.96 Å (O–H···O 155 to 172°)", "Nd": "9 O at 2.42 to 2.62 Å", "S": "4 O (2 at 1.47 and 2 at 1.49 Å)", "O1": "1 N at 1.23 Å", "O2, O3 and O7": "1 S at 1.47 to 1.49 Å and 1 Nd at 2.42 to 2.62 Å", "O4 and O5": "2 H at 0.97 Å (107 to 109° apart) and 1 Nd at 2.45 to 2.46 Å", "O6": "1 N at 1.26 Å and 1 Nd at 2.60 Å"}, "lowest_mixture_of_other_formulas": [{"formula": "Nd(NO3)3·6H2O", "space_group": "P-1", "share_of_atoms": 0.544, "formation_energy_eV_per_atom": -1.094, "structure_is_from": "the Materials Project"}, {"formula": "Nd2(SO4)3·8H2O", "space_group": "C2/c", "share_of_atoms": 0.27, "formation_energy_eV_per_atom": -1.618, "structure_is_from": "the Materials Project"}, {"formula": "Nd2(SO4)3", "space_group": "C2/c", "share_of_atoms": 0.186, "formation_energy_eV_per_atom": -2.354, "structure_is_from": "the Materials Project"}], "energy_above_that_mixture_meV_per_atom": -8}, "notes_on_the_results": {"notes": ["Through its 3 O, N shares an edge with 1 Nd. Through its 9 O, Nd shares edges with 1 N and 1 S, and corners with 2 S. Through its 4 O, S shares an edge with 1 Nd, and corners with 2 Nd.", "The strongest bonds, judged by their lengths, form chains, and the shortest contact between those is H–O at 1.85 Å. Between atoms other than H it is O–O at 2.82 Å.", "The formation energy is relative to N₂ molecules, H₂ molecules, double hcp Nd, orthorhombic S₈ and O₂ molecules.", "The relaxed crystal is itself among the listed phases, one from the Materials Project, and the Materials Project or the COD lists a sample in its space group.", "No moments survive from a start with parallel spins.", "The band gap is indirect, from the zone-boundary point k = (0.5, 0, −0.5) to Γ. The least direct gap lies at Γ. Here k is in the reciprocal axes of the conventional cell."]}, "run_times": {"relaxation_and_ground_state": ["The learned potential PET-OMat, first guess at the structure, which DFT may not use (38 atoms): 10 s on 4 vCPUs (Intel Xeon).", "Our DFT code, r²SCAN+rVV10 single point (38 atoms, 24 k-points, spin-polarised): 11 s on 16 vCPUs (AMD EPYC).", "Our DFT code, r²SCAN+rVV10 relaxation, 2 runs (38 atoms): 19 s (120 k-points, 2 steps) and 24 s (24 k-points, 12 steps) on 16 vCPUs (AMD EPYC).", "Our DFT code, r²SCAN+rVV10 single point with band energies, 3 runs (38 atoms, 24 k-points): from 7 s (bands at 10 k-points) to 17 s (bands at 79 k-points) on 16 vCPUs (AMD EPYC), summing to 37 s.", "Together these used 25 vCPU-minutes."]}}